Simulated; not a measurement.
{"formula": "Sc3NbCo4", "space_group": "I4/mmm", "property": "magnetocrystalline anisotropy and orbital moments", "method": {"name": "r²SCAN with spin–orbit coupling, in the projected form, by second variation, summed by tetrahedra, without the spins' canting", "program": "dft", "known_error": "On 20 ferromagnetic metals in our tests, given their measured structures and orders, it had the measured easy direction for 16 and the anisotropy constant within a factor of two for 10, but another order can reverse its sign. r²SCAN has no unique form for spins that can tilt. On 60 random magnets with small cells, in the DFT code but with smearing, older PAW data and coarser k-meshes, the spin–orbit part in its multicollinear form, which we trust less, differed from the projected form's by a median of 21%, and had the other sign for 6."}, "notes": ["The anisotropy is for 0 K, and includes the dipolar energy. We haven't tested the orbital moments against measurements.", "An element's sites are numbered as they come in the structure.", "The remaining notes are on the crystal's structure and ground state.", "r²SCAN can give a metal moments that are too large, or that the real one lacks, and can choose the wrong order."], "caution": "Some of these results are doubtful; see the notes after them.", "values": {"anisotropy_constant_MJ_per_m3": -0.03, "anisotropy_energy_meV_per_magnetic_atom": -0.0058, "easy_plane_at_right_angles_to": "c", "direction_is_clear_of_the_k_point_error": true, "field_that_turns_it_out_of_the_plane_T": 0.33, "spin_magnetisation_T": 0.23, "orbital_moments_μB": {"spins along c": {"Sc1": -0.012, "Sc2": -0.008, "Nb": 0.001, "Co": 0.043}, "spins along a": {"Sc1": -0.01, "Sc2": -0.01, "Nb": 0.004, "Co": 0.044}}}, "structure": {"cell": {"a": 4.416, "c": 12.512}, "sites": [["Sc", "2a", 0, 0, 0], ["Sc", "4e", 0, 0, 0.2498], ["Nb", "2b", 0, 0, 0.5], ["Co", "8g", 0, 0.5, 0.118]], "relaxed_in": "r²SCAN", "starting_structure": "a calculated one from the Alexandria database"}, "ground_state": {"method": "r²SCAN", "program": "dft", "energy_above_hull_meV_per_atom": 0, "magnetic_order": "ferromagnetic"}, "notes_on_the_results": {"notes": ["Spin–orbit coupling is added to the collinear state by second variation. In r²SCAN the spin moments within atomic spheres are Sc1 −0.29, Sc2 −0.31, Nb −0.31, Co 1.28 μB. The magnetic atoms are taken to be those of Co.", "The spins lie in the plane at right angles to c. Along c they cost 0.0058 meV per magnetic atom more, so K = −0.0305 MJ/m³, to within about 0.0144 from the k-points and how they are summed.", "In meV per magnetic atom, the energy along a less that along c is made of −0.0030 from spin–orbit coupling in second variation with smearing, −0.0024 from removing the smearing and −0.0004 from the dipolar fields between the atoms (without a sample's shape). Half the change in each element's spin–orbit energy is Sc −0.0050, Nb −0.0066, Co +0.0090. That splits what two elements cause together equally between them, and would add up to the first part if second order were exact. The shares leave out what removing the smearing adds, so they are at best a rough guide to which element causes the anisotropy.", "Orbital moments are means over a site's atoms, projected on orthogonalised (Löwdin) atomic orbitals, in second variation, and positive where parallel to the atom's spin.", "As a magnet it has no easy axis, and so no magnetic hardness.", "The elements' parts nearly cancel, so second variation may be far off a self-consistent result.", "The dipolar part is summed over the spin density of the run without spin–orbit coupling. It leaves out each atom's field on itself, taking an atom to be all the points that lie nearest to it. With touching spheres as the atoms, it would be −0.0006 meV per magnetic atom, in place of −0.0004.", "In its projected form, r²SCAN sees the spin density only along the direction that is being tested, so a tilt of the spins away from that direction has no exchange field. Symmetry lets the spins cant when they lie along some of these directions. The projected form leaves out the energy of that canting, which can exceed the whole anisotropy, and reverse its sign.", "The finest k-mesh has 3,456 points. The directions' energies are summed on it by tetrahedra, which have no smearing but converge more slowly with the k-mesh. The density, the spin and orbital moments and the elements' shares have a Gaussian smearing of 0.1 eV. The PAW data and the cutoff, of 561 eV, are the defaults of the DFT code."]}, "run_times": {"this_property": ["r²SCAN single point (8 atoms, 432 k-points, spin-polarised): 21 s on 4 vCPUs (Intel Xeon).", "NumPy and SciPy, dipolar sum over the spin density: 4 s on 4 vCPUs (Intel Xeon).", "r²SCAN single point with force-theorem magnetic anisotropy, continued from the converged state (8 atoms, 432 k-points, 3,456-point k-mesh for the non-self-consistent bands, spin-polarised): 2.8 min on 4 vCPUs (Intel Xeon).", "Together these used 13 vCPU-minutes."]}}